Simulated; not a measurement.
{"formula": "ScTiSnC", "space_group": "P-3m1", "property": "electric field gradients and quadrupole couplings", "method": {"name": "r²SCAN", "program": "dft", "known_error": "In our tests on 74 crystals, 83 quadrupole couplings of various elements lay typically 10% from the measured ones, and within 25% four times in five, though small ones can be far off."}, "notes": ["The gradients are for atoms at rest. Vzz is the tensor's principal value of largest size. A coupling is the size of eQVzz/h, for the isotope's tabulated quadrupole moment Q (Stone, IAEA, INDC(NDS)-0833, 2021). A site's number counts its element's sites in the structure's order.", "Spin–orbit coupling is left out, which can move the gradients at and beside Sn. In our tests it moved some heavy elements' by next to nothing, and Bi's in Bi₂Se₃ by over half."], "caution": "Some of these results are doubtful; see the notes after them.", "structure": {"cell": {"a": 3.267, "c": 14.265}, "sites": [["Sc", "2d", "1/3", "2/3", 0.0857], ["Ti", "2d", "1/3", "2/3", 0.424], ["Sn", "2d", "1/3", "2/3", 0.7372], ["C", "1a", 0, 0, 0], ["C", "1b", 0, 0, 0.5]], "relaxed_in": "r²SCAN", "starting_structure": "a calculated one from the Open Quantum Materials Database"}, "values": {"sites": {"Sc": {"Vzz_1e21_V_per_m2": 1.76, "asymmetry": 0.0, "Vzz_axis": "along c", "isotope": "45Sc", "quadrupole_coupling_size_MHz": 9.37, "highest_NQR_line_MHz": 2.01}, "Ti": {"Vzz_1e21_V_per_m2": 1.4, "asymmetry": 0.0, "isotope": "49Ti", "quadrupole_coupling_size_MHz": 8.34, "highest_NQR_line_MHz": 1.79}, "Sn": {"Vzz_1e21_V_per_m2": -33.1, "asymmetry": 0.0}, "C1": {"Vzz_1e21_V_per_m2": 0.71, "asymmetry": 0.0}, "C2": {"Vzz_1e21_V_per_m2": 0.03}}}, "ground_state": {"method": "r²SCAN", "program": "dft", "energy_above_hull_meV_per_atom": 72, "magnetic_order": "none"}, "notes_on_the_results": {"notes": ["At Ti, Sn, C1 and C2, a coarser mesh of k-points may change the gradient by up to a quarter, or by 0.04 × 10²¹ V/m² where it is small.", "At C2 the asymmetry comes out as 0.00. Only Vzz is given as a value, and it shows only that the gradient is near zero, since in a metal so small a one may be mostly the k-mesh's noise."]}, "run_times": {"this_property": ["r²SCAN single point with electric field gradients, 2 runs (8 atoms): 9 s (1,805 k-points) and 16 s (3,528 k-points) on 16 vCPUs (Intel Xeon)."]}}